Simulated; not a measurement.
{"formula": "Pb3O4", "space_group": "P4_2/mbc", "property": "point defect", "of": {"defect": "O vacancy", "site": ["O", "8g", 0.3289, 0.8289, 0.25]}, "method": {"name": "r²SCAN supercell at one k-point, searched from several starting structures in PBEsol, corrected for its size, and set against HSE06's band edges", "program": "VASP 6.6.1, with our DFT code for the band edges and the permittivity, and pydefect 0.10.1 for the correction", "known_error": "Seven anion vacancies' levels were 0.6 eV from measured ones on average; formation energies were 0.5 eV off for Schottky and Frenkel pairs, nearly all in halides, and a like calculation of neutral oxygen vacancies was 0.8 eV off."}, "notes": ["The band edges are HSE06's, by our DFT code, 2.1 eV apart. Aligned by the mean electrostatic potential, HSE06's valence-band top lies 0.36 eV below r²SCAN's, and its conduction-band bottom 0.22 eV above r²SCAN's, whose gap is 1.50 eV with the supercell's settings. These values leave out spin–orbit coupling, which narrows the ground state's gap by 0.04 eV. Unless it is said below, a deep level stays put while those edges move, so its depth changes by that edge's shift.", "The remaining notes are on the crystal's structure and ground state.", "The gap in r²SCAN is typically 20 to 30% too narrow, by our tests."], "caution": "Some of these results are doubtful; see the notes after them.", "values": {"stable_charges": null, "transition_levels": null, "formation_energy_with_fermi_level_at_valence_band_top_eV": null, "formation_energy_with_fermi_level_in_mid_gap_eV": null}, "structure": {"cell": {"a": 8.902, "c": 6.631}, "sites": [["Pb", "4d", 0, 0.5, 0.25], ["Pb", "8h", 0.1453, 0.1641, 0], ["O", "8g", 0.3289, 0.8289, 0.25], ["O", "8h", 0.0945, 0.6342, 0]], "relaxed_in": "r²SCAN", "starting_structure": "a measured one from the Crystallography Open Database"}, "ground_state": {"method": "r²SCAN", "program": "our DFT code", "energy_above_hull_meV_per_atom": 0, "magnetic_order": "none"}, "notes_on_the_results": {"notes": ["Charges from +2 to −2 were calculated, in a supercell of 56 atoms whose images lie 11.1 Å apart. There, at one mean-value k-point, away from Γ, VASP relaxed 15 defect structures with PBEsol, and then, with r²SCAN, the best at each charge that the defect held. A relaxation stops, often at its first step in the second functional, once it is predicted to gain under 4 meV more in the first or 8 meV in the second, and that gain is counted. One that runs out of steps may have up to 50 meV left. The size correction (after Kumagai and Oba) uses a static permittivity of 14.4 to 16.2 by axis. Of two sites it is on the one that is lowest at a charge of 0, by 0.08 eV in PBEsol. Its other charges were started only there, and on another site its levels may differ.", "The defect's levels aren't settled, since at a charge of −2 the whole cell rearranged. Started from the same rearrangement, the perfect supercell gains nothing that matters in PBEsol, so the rearrangement is the defect's own, and reaches too far for this cell.", "The study goes on without counting those runs of the defect, so none of the numbers below is settled. That leaves no calculated state at a charge of −2, though one there may be stable. It may lie far lower, so any formation energy below may be far too high, and any charge beyond those that were calculated is a guess. As the Fermi level rises through the gap, the defect's charge goes from +2 to 0. (+2/0) lies 1.03 eV above the valence-band top and 1.06 eV below the conduction-band bottom. It takes more than one electron at once (negative U), and there the charge +1 lies 0.22 eV higher.", "At a charge of 0, its 3 nearest Pb (at first 2.15 to 2.23 Å away) move by up to 0.4 Å outwards and 0.4 Å inwards. At a charge of +2, its 3 nearest Pb (at first 2.15 to 2.23 Å away) move about 0.4 Å outwards.", "Formation energy, not settled: 1.66 eV with the Fermi level in mid-gap (−0.39 eV at the valence-band top and 1.66 eV at the conduction-band bottom), with a chemical potential, counted from the element at 0 K, of −0.67 eV for O, in equilibrium with solid PbO from the Materials Project. By these energies the crystal can't form from O₂ at 1000 K and 1 bar (−1.10 eV for O), so the growth that needs the least of that gas is taken, whether or not it is the best. Where the energy is below zero, the defect would form until it had moved the Fermi level.", "At a charge of +1 the defect can capture a hole from the valence-band top, which frees 1.25 eV. Its luminescence isn't settled, since its levels aren't, so these numbers are only for information. The atoms then move, by 6.9 amu^½ Å in mass-weighted distance, and give 1.11 eV to phonons, so the emission peaks at 0.13 eV. Of that relaxation, 0.26 eV is the correction for the cell's size, mostly for the ions' polarisation beyond it. The motion and its forces are only those within the cell. By the forces that set off that motion, the phonons' mean energy is 35 meV, and so the Huang–Rhys factor is 31. That makes the band 0.47 eV wide at half its height in the cold, and 0.61 eV at 300 K. The two states' parabolas cross 0.00 eV up, which is the classical barrier to capture without light. Any error in HSE06's gap passes into these energies. This capture is at the level (+2/+1), 1.25 eV above the valence-band top and 0.84 eV below the conduction-band bottom. That isn't among the levels above, since the state at a charge of +1 misses being stable by 0.22 eV where it comes nearest. In that state, with one unpaired electron and 90% of the atoms' spin on one Pb and four O, its 3 nearest Pb (at first 2.15 to 2.23 Å away) move by up to 0.4 Å outwards.", "At a charge of −2 at least one starting structure didn't settle, or rearranged the whole cell, and is left out.", "These further numbers aren't settled. A state at a charge of −2 isn't counted, since the whole cell rearranged. If it is counted, then by r²SCAN's own states, at +2, +1, 0 and −2, (0/−2) lies 0.31 eV below the conduction-band bottom."]}, "run_times": {"this_property": ["Our DFT code, r²SCAN single point (28 atoms, 16 k-points): 15 s on 4 vCPUs (Intel Xeon 6975P-C).", "Our DFT code, HSE06 single point (28 atoms, 16 k-points): 82 s on 16 vCPUs (AMD EPYC).", "Our DFT code, r²SCAN single point with band energies (28 atoms, 54 k-points, bands at 4 k-points): 45 s on 4 vCPUs (Intel Xeon Platinum 8375C).", "Our DFT code, r²SCAN DFPT Γ-point phonons, permittivity and Born charges with their ground state (28 atoms, 36 k-points, further k-points of its own for the field's response): 6.3 min on 4 vCPUs (Intel Xeon 6975P-C).", "pydefect, finite-size charge corrections, 16 runs: 2 to 3 s each on 4 vCPUs (AMD EPYC), summing to 37 s.", "Its runs, timed or not, include those on the perfect crystal, and any on an element, but not those behind its hull of competing phases."]}}